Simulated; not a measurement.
{"formula": "MgCoF4", "space_group": "I-42m", "property": "orbital make-up of the electronic states", "method": {"name": "r²SCAN+U (U = 2.3 eV on Co), with Löwdin's projections of the states", "program": "our DFT code", "known_error": "In our tests on eleven compounds of Cr to Ni, VASP's U, which acts on other orbitals than our DFT code's, gave the d states 1 to 9 points more of the valence edge, in one made the lowest empty state another band's, and moved the d states' centre up by up to 0.4 eV and the anion's p down by up to 0.6 in the five where those were compared, while another choice of orbitals often changes a share by 10 to 60% of itself."}, "notes": ["Our DFT code projects the states on free atoms' orbitals, made orthogonal by Löwdin's method, and our own script averages over energy, so counts and shares are approximate.", "A shell's centre is the mean energy of the middle 80% of its filled states, over all its element's atoms, and its marks are the means around their 10% and 90% points. Its count includes its share of the bonds, so a formally empty shell has one too.", "What a shell has below the lowest energy that is counted, as in the 2s bands of N, O and F, is left out, so its count can be short.", "Energies are from the valence-band top, and states are counted down to −12 eV. A shell may have gaps between its marks, so its centre is a mean and needn't be a level. Weight in a distant band can pull a mark far out, and the centre too.", "The U lowers the filled states of the shell that it acts on and raises the empty ones, so these figures depend on its size.", "The shares of the highest filled and the lowest empty state are means over any states that are degenerate with them. Those within 0.3 eV can differ, since a flatter band nearby can outweigh that state.", "The rest of the states lies in shells that aren't named, such as most elements' outer s, or in no orbital, as between the atoms. Most metals' empty p shells aren't projected on, so their neighbours' counts and shares take in part of that weight.", "The remaining notes are on the crystal's structure and ground state.", "In our tests on five chlorides and bromides, the gap in r²SCAN with a U was up to 1.5 eV too narrow. We have tested no fluoride, whose gap may be several eV too narrow.", "r²SCAN+U can choose the wrong magnetic order, or give one to a crystal that really has none."], "caution": "The crystal's structure or ground state is in some doubt; see the notes after the results.", "values": {"filled_shells": {"Co 3d": {"electrons_per_atom": 7.1, "centre_eV": -2.03, "lower_mark_eV": -5.3, "upper_mark_eV": -0.1}, "F 2p": {"electrons_per_atom": 5.8, "centre_eV": -3.89, "lower_mark_eV": -5.6, "upper_mark_eV": -2.1}}, "shares_within_0.3_eV_of_the_valence_band_top_percent": {"Co 3d": 87, "F 2p": 13}, "shares_within_0.3_eV_of_the_conduction_band_bottom_percent": {"Co 3d": 95, "F 2p": 3, "the rest": 1}, "shares_of_the_highest_filled_state_percent": {"Co 3d": 81, "F 2p": 19, "the rest": 1}, "shares_of_the_lowest_empty_state_percent": {"Co 3d": 95, "F 2p": 3, "the rest": 2}}, "structure": {"cell": {"a": 4.953, "c": 10.457}, "sites": [["Mg", "4c", 0, 0.5, 0], ["Co", "4e", 0, 0, 0.2251], ["F", "8i", 0.2243, 0.2243, 0.0856], ["F", "8i", 0.2275, 0.2275, 0.343]], "relaxed_in": "r²SCAN+U (U = 2.3 eV on Co)", "starting_structure": "a calculated one from the Alexandria database"}, "ground_state": {"method": "r²SCAN+U", "program": "our DFT code", "energy_above_hull_meV_per_atom": 81, "magnetic_order": "antiferromagnetic"}, "notes_on_the_results": {"notes": ["The remaining notes are on the crystal's structure and ground state.", "Another structure of this formula, one from Alexandria in space group I4_1md, lies 79 meV per atom below the crystal.", "The electrons with a U may settle in several states, and this is the lowest that a search found in this cell."]}, "run_times": {"this_property": ["Our DFT code, r²SCAN+U single point with density of states (12 atoms, 6×6×6 k-mesh, 13×13×13 k-mesh for the density of states, spin-polarised): 71 s on 16 vCPUs (Intel Xeon)."]}}